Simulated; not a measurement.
{"formula": "Sr2(CN2)Cl2", "space_group": "C2/m", "property": "point defect", "of": {"defect": "N vacancy"}, "method": {"name": "r²SCAN supercell at one k-point, searched from several starting structures in PBEsol, corrected for its size, and set against HSE06's band edges", "program": "VASP 6.6.1, with our DFT code for the band edges and the permittivity, and pydefect 0.10.1 for the correction", "known_error": "Seven anion vacancies' levels were 0.6 eV from measured ones on average; formation energies were 0.5 eV off for Schottky and Frenkel pairs, nearly all in halides, and a like calculation of neutral oxygen vacancies was 0.8 eV off."}, "notes": ["Charges from +3 to −3 were calculated, in a supercell of 56 atoms whose images lie 11.2 Å apart. There, at one mean-value k-point, away from Γ, VASP relaxed 13 defect structures with PBEsol, and then, with r²SCAN, the best at each charge that the defect held. A relaxation stops, often at its first step in the second functional, once it is predicted to gain under 4 meV more in the first or 8 meV in the second, and that gain is counted. One that runs out of steps may have up to 50 meV left. The size correction (after Kumagai and Oba) uses a static permittivity of 6.3 to 7.9 by axis.", "The remaining notes are on the crystal's structure and ground state.", "The gap in r²SCAN is typically 20 to 30% too narrow, by our tests."], "caution": "Some of these results are doubtful; see the notes after them.", "values": {"host_band_gap_eV": 5.46, "stable_charges": [1, 0, -1, -2], "transition_levels": [{"charges": "+1/0", "above_valence_band_eV": 4.09, "below_conduction_band_eV": 1.37}, {"charges": "0/-1", "above_valence_band_eV": 4.74, "below_conduction_band_eV": 0.72}, {"charges": "-1/-2", "above_valence_band_eV": 5.36, "below_conduction_band_eV": 0.1}], "formation_energy_with_fermi_level_at_valence_band_top_eV": {"+1": -2.21, "0": 1.89, "-1": 6.62, "-2": 11.99, "-3": 17.64}, "formation_energy_with_fermi_level_in_mid_gap_eV": 0.52, "growth_for_these_energies": {"favours_the_defect": "most", "chemical_potentials_from_elements_at_0_K_eV": {"N": -1.8}, "in_equilibrium_with": ["solid SrCl₂ from the Materials Project", "solid Sr₃C₃Cl₂ (structure by analogy)", "solid Sr₂NCl from the Materials Project"]}, "opposite_growth": {"chemical_potentials_from_elements_at_0_K_eV": {"N": -1.03}, "in_equilibrium_with": ["N₂ gas at 1000 K and 1 bar"], "adds_to_formation_energy_eV": 0.77}, "unpaired_electrons": {"+1": 0, "0": 1, "-1": 2, "-2": 1}, "capture_of_a_carrier": {"charge_before": 0, "captures": "hole", "zero_phonon_line_eV": 4.09, "relaxation_energy_eV": 1.07, "mean_phonon_energy_meV": 100, "huang_rhys_factor": null, "classical_barrier_to_nonradiative_capture_eV": 2.12, "emission_peak_if_radiative_eV": 3.02, "emission_width_at_300_K_eV": 0.79}}, "structure": {"cell": {"a": 9.655, "b": 4.267, "c": 7.275, "beta": 97.98}, "sites": [["Sr", "4i", 0.3179, 0, 0.2284], ["C", "2a", 0, 0, 0], ["N", "4i", 0.1151, 0, 0.946], ["Cl", "4i", 0.37, 0, 0.6488]], "relaxed_in": "r²SCAN", "starting_structure": "a measured one from the Crystallography Open Database"}, "ground_state": {"method": "r²SCAN", "program": "our DFT code", "energy_above_hull_meV_per_atom": 0, "magnetic_order": "none"}, "notes_on_the_results": {"notes": ["Aligned by the mean electrostatic potential, HSE06's valence-band top lies 0.54 eV below r²SCAN's, and its conduction-band bottom 0.16 eV above r²SCAN's, whose gap is 4.76 eV with the supercell's settings. Unless it is said below, a deep level stays put while those edges move, so its depth changes by that edge's shift.", "At a charge of +1, its nearest C (at first 1.23 Å away) moves about 0.3 Å inwards. At a charge of 0, with one unpaired electron and 59% of the atoms' spin on one N and one C, its nearest C (at first 1.23 Å away) moves about 0.05 Å inwards. At a charge of −1, with two unpaired electrons and 61% of the atoms' spin on one C and one N, its nearest C (at first 1.23 Å away) moves about 0.25 Å inwards. At a charge of −2, with one unpaired electron and 64% of the atoms' spin on one C and one N, its nearest C (at first 1.23 Å away) moves about 0.25 Å inwards.", "At a charge of 0 the defect can capture a hole from the valence-band top, which frees 4.09 eV. The atoms then move, by 4.3 amu^½ Å in mass-weighted distance, and give 1.07 eV to phonons, so the emission peaks at 3.02 eV. Of that relaxation, 0.37 eV is the correction for the cell's size, mostly for the ions' polarisation beyond it. The motion and its forces are only those within the cell. By the forces that set off that motion, the phonons' mean energy is 100 meV, and so the Huang–Rhys factor is 11. That makes the band 0.77 eV wide at half its height in the cold, and 0.79 eV at 300 K. The two states' parabolas cross 2.1 eV up, which is the classical barrier to capture without light. Any error in HSE06's gap passes into these energies. Stiff modes rule the phonons' mean energy, and far softer ones the atoms' motion, so that Huang–Rhys factor can't be trusted. The hole is taken from its band's edge, though by this method it first traps itself in this crystal, by 0.67 eV, which would lower the zero-phonon line by as much. In our tests in GaN, this method's emission peaks were 0.15 to 0.9 eV too low.", "That near the conduction-band bottom, and at so high a charge, (−1/−2) may not lie in the gap at all, given the error of the correction for the cell's size.", "Cl₂ and N₂ are taken as no richer than at 1000 K and 1 bar, and all else is at 0 K. With the Fermi level less than 2.21 eV above the valence-band top its energy is below zero, so it would form until it had pushed the Fermi level back.", "At a charge of −3, where it isn't stable, the last carriers may be the band's own, which only so small a cell holds near the defect. The size correction reaches 2.3 eV, so the energy at a charge of −3 is less sure. The level (−1/−2) lies inside r²SCAN's own conduction band, and would leave the gap if it moved with that edge to HSE06's. By this method, the last electron at a charge of −1 and −2 is bound hardly more deeply, if at all, than one that traps itself in the perfect crystal, which gains 0.72 eV with its self-interaction avoided. So it may belong or pass to the host, and those charges may not be stable. Each charge's spin was chosen at a k-point that splits degenerate levels, and in PBEsol unless another came close there, so a higher one may be the true one. HSE06 often makes so wide a gap too narrow, by a few tenths of an eV or, in the widest, by over 2 eV, so levels may lie further from one edge or both than is given, and one just inside the true gap may be missed. The edges' error also passes into the formation energies of charged states, and of those with a shallow or localised carrier."]}, "run_times": {"this_property": ["Our DFT code, r²SCAN single point (7 atoms, 72 k-points): 5 s on 4 vCPUs (AMD EPYC).", "Our DFT code, HSE06 single point with band energies (7 atoms, 36 k-points, bands at 3 k-points): 30 s on 16 vCPUs (Intel Xeon).", "Our DFT code, r²SCAN single point with band energies (7 atoms, 162 k-points, bands at 4 k-points): 5 s on 4 vCPUs (AMD EPYC).", "Our DFT code, r²SCAN DFPT Γ-point phonons, permittivity and Born charges with their ground state (7 atoms, 72 k-points, further k-points of its own for the field's response): 8 s on 16 vCPUs (AMD EPYC).", "pydefect, finite-size charge corrections, 16 runs: 1 to 3 s each on 4 vCPUs (AMD EPYC), summing to 36 s.", "Its runs, timed or not, include those on the perfect crystal, and any on an element, but not those behind its hull of competing phases."]}}